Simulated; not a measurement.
{"formula": "Au2InBi", "space_group": "Pm", "property": "plasma frequency and Fermi velocity", "method": {"name": "r²SCAN", "program": "The DFT code and BoltzTraP2 26.3.1", "known_error": "In our tests on 28 metals, its plasma frequencies missed the measured ones by 13% in the median and were mostly too high, most of all in the magnets Fe and FeSn, at 1.7 and 2.6 times the measured."}, "notes": ["BoltzTraP2 interpolated the bands from 585 irreducible k-points. The sums over the Fermi surface are at 300 K, without spin–orbit coupling. The plasma frequency is Drude's, unscreened. All electrons are taken to have one mean free path λ, which isn't calculated. Correlations that make electrons heavier are left out."], "caution": "The crystal's structure or ground state is in some doubt; see the notes after the results.", "structure": {"cell": {"a": 4.26, "b": 3.934, "c": 5.726, "beta": 105.59}, "sites": [["Au", "1a", 0, 0, 0], ["Au", "1b", 0.2973, 0.5, 0.3728], ["In", "1a", 0.8245, 0, 0.4739], ["Bi", "1b", 0.4723, 0.5, 0.8927]], "relaxed_in": "r²SCAN", "starting_structure": "a calculated one from the Alexandria database"}, "values": {"plasma_frequency_eV": 6.83, "rms_fermi_velocity_1e5_m_per_s": 10.4, "resistivity_times_mean_free_path_1e-16_ohm_m2": 11.7, "lowest_plasma_frequency_eV": 6.11, "highest_plasma_frequency_eV": 7.35, "resistivity_times_mean_free_path_along_best_axis_1e-16_ohm_m2": 10.7, "resistivity_times_mean_free_path_along_worst_axis_1e-16_ohm_m2": 14.0}, "ground_state": {"method": "r²SCAN", "program": "dft", "energy_above_hull_meV_per_atom": 46, "magnetic_order": "none"}, "notes_on_the_results": {"notes": ["The plasma frequency is 7.35 eV at 14° from [10−1], 6.98 along b and 6.11 at 4° from [101], with a root mean square of 6.83. On their own k-mesh, these sums have 0.38 states per eV and atom at the Fermi level.", "The resistivity times λ is 10.7 × 10⁻¹⁶ Ω m² at 20° from [10−1], 10.8 along b and 14.0 at 3° from [101], with a harmonic mean of 11.7.", "The remaining notes are on the crystal's structure and ground state.", "The crystal's relaxation moved far from the starting structure.", "The crystal lies 46 meV per atom above another structure of this formula, one built by analogy with a form of Au₂SnBi, in space group Pmmn."]}, "run_times": {"this_property": ["r²SCAN single point with band energies, 2 runs (4 atoms, 490 k-points): 26 s (bands at 224 k-points) and 38 s (bands at 320 k-points) on 4 vCPUs (AMD EPYC).", "r²SCAN single point with band energies (4 atoms, 490 k-points, bands at 585 k-points): 13 s on 16 vCPUs (AMD EPYC).", "BoltzTraP2, band interpolation and Boltzmann transport, 2 runs (4 atoms, 5 bands): 10 s (224 irreducible k-points) and 10 s (585 irreducible k-points) on 4 vCPUs (AMD EPYC).", "Together these used 9.1 vCPU-minutes."]}}